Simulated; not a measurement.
{"formula": "Ag4CdGe2S7", "space_group": "Cc", "property": "dielectric response", "method": {"name": "r²SCAN perturbation theory, at 0 K", "program": "dft"}, "notes": ["In our tests on crystals that have gaps under 1.5 eV and no Pb or Bi, the electronic permittivity was up to 40% off.", "The indices and the reflectance, at normal incidence, hold well below the gap and above the vibrations, and the polarisability is by Clausius and Mossotti's relation. A single permittivity is a mean over directions, and the single index and the reflectance follow from the mean electronic permittivity. The principal indices are listed lowest first, and the birefringence is their spread.", "Tensors have x along a and y in the plane of a and b, and a Born tensor is that of the atom at its site's listed position, with a row for each direction of the field. An element's sites are numbered in the structure's order.", "The listed frequencies are harmonic, at Γ and transverse, with each degenerate set given once. Stability away from Γ wasn't calculated.", "The static permittivity is for a cell that keeps its shape, so it leaves out any part from a piezoelectric strain.", "The remaining notes are on the crystal's structure and ground state.", "r²SCAN puts Cu's and Ag's filled d levels too high, so such a compound's gap is typically 0.6 to 1.1 eV too narrow, and can close."], "caution": "Some of these results are doubtful; see the notes after them.", "values": {"static_permittivity": 10.0, "electronic_permittivity": 6.63, "ionic_permittivity": 3.4, "refractive_index": 2.57, "principal_refractive_indices": [2.535, 2.553, 2.634], "birefringence": 0.099, "reflectance_below_the_gap": 0.194, "electronic_polarisability_Å3_per_formula_unit": 49.4, "static_permittivity_tensor": [[10.5, 0, 0.35], [0, 9.71, 0], [0.35, 0, 9.9]], "electronic_permittivity_tensor": [[6.74, 0, 0.21], [0, 6.43, 0], [0.21, 0, 6.72]], "born_charges_e": [{"site": "Ag1", "mean": 1.09, "tensor": [[1.18, -0.05, -0.06], [0.02, 0.9, 0.07], [-0.06, -0.03, 1.19]]}, {"site": "Ag2", "mean": 1.08, "tensor": [[1.05, -0.06, 0.18], [0.03, 1.12, -0.01], [-0.02, -0.06, 1.08]]}, {"site": "Ag3", "mean": 1.06, "tensor": [[0.99, 0.17, -0.02], [0.09, 1.15, 0.06], [0.02, -0.02, 1.03]]}, {"site": "Ag4", "mean": 1.05, "tensor": [[1.0, 0.09, -0.01], [0.05, 0.99, 0.07], [-0.03, -0.06, 1.15]]}, {"site": "Cd", "mean": 2.33, "tensor": [[2.33, 0.05, 0.39], [-0.1, 2.39, 0.18], [0, -0.17, 2.27]]}, {"site": "Ge1", "mean": 2.97, "tensor": [[3.27, -0.11, 0.15], [0.19, 2.68, 0.24], [0.03, -0.04, 2.95]]}, {"site": "Ge2", "mean": 2.96, "tensor": [[3.12, 0.08, 0.04], [-0.13, 2.92, 0.15], [0.37, -0.04, 2.85]]}, {"site": "S1", "mean": -1.9, "tensor": [[-2.6, 0.5, 0.15], [0.48, -1.48, -0.17], [0.33, -0.29, -1.63]]}, {"site": "S2", "mean": -1.64, "tensor": [[-1.4, 0.24, -0.14], [0.25, -2.25, 0.31], [-0.13, 0.23, -1.28]]}, {"site": "S3", "mean": -1.62, "tensor": [[-1.36, -0.17, 0.24], [-0.19, -1.46, 0.52], [0.3, 0.52, -2.03]]}, {"site": "S4", "mean": -1.88, "tensor": [[-2.97, -0.53, -0.45], [-0.62, -1.13, 0.13], [-0.56, 0.12, -1.55]]}, {"site": "S5", "mean": -1.8, "tensor": [[-1.44, 0, 0.01], [0.03, -2.65, -0.33], [0.15, -0.42, -1.32]]}, {"site": "S6", "mean": -1.85, "tensor": [[-1.46, 0.43, 0.32], [0.32, -1.96, -0.33], [0.38, -0.59, -2.12]]}, {"site": "S7", "mean": -1.85, "tensor": [[-1.71, 0.09, -0.8], [0.06, -1.23, 0.24], [-0.79, 0.36, -2.6]]}], "infrared_active_frequencies_cm-1": [24, 27, 30, 30, 32, 33, 36, 37, 39, 41, 43, 45, 45, 47, 48, 52, 58, 60, 63, 64, 66, 68, 70, 74, 77, 78, 90, 109, 116, 117, 123, 127, 133, 133, 134, 139, 140, 158, 169, 181, 183, 192, 198, 209, 209, 210, 211, 220, 224, 230, 235, 237, 239, 241, 242, 243, 248, 255, 257, 263, 267, 270, 271, 272, 274, 299, 299, 333, 336, 353, 353, 363, 366, 372, 379, 382, 389, 395, 403, 410, 415], "permittivity_that_each_adds": [0.04, 0.03, 0.02, 0.01, 0.01, 0.03, 0.02, 0.09, 0.0, 0.01, 0.01, 0.0, 0.03, 0.04, 0.0, 0.1, 0.04, 0.0, 0.04, 0.0, 0.01, 0.0, 0.0, 0.02, 0.01, 0.01, 0.0, 0.24, 0.17, 0.23, 0.1, 0.01, 0.0, 0.04, 0.04, 0.01, 0.05, 0.03, 0.0, 0.02, 0.0, 0.03, 0.02, 0.14, 0.05, 0.03, 0.0, 0.06, 0.05, 0.0, 0.31, 0.05, 0.01, 0.02, 0.03, 0.0, 0.01, 0.11, 0.0, 0.05, 0.01, 0.01, 0.03, 0.06, 0.0, 0.0, 0.12, 0.02, 0.09, 0.1, 0.0, 0.02, 0.0, 0.11, 0.1, 0.05, 0.01, 0.05, 0.05, 0.04, 0.04], "other_optical_frequencies_cm-1": [], "highest_polar_longitudinal_frequency_cm-1": 423}, "structure": {"cell": {"a": 17.568, "b": 6.834, "c": 10.588, "beta": 93.36}, "sites": [["Ag", "4a", 0, 0.1178, 0], ["Ag", "4a", 0.0683, 0.2998, 0.3547], ["Ag", "4a", 0.2182, 0.3148, 0.0744], ["Ag", "4a", 0.2752, 0.1703, 0.4543], ["Cd", "4a", 0.4275, 0.1697, 0.1657], ["Ge", "4a", 0.138, 0.1799, 0.711], ["Ge", "4a", 0.349, 0.3279, 0.7849], ["S", "4a", 0.046, 0.3245, 0.8143], ["S", "4a", 0.1098, 0.1252, 0.1656], ["S", "4a", 0.1636, 0.3421, 0.5412], ["S", "4a", 0.2445, 0.1722, 0.8571], ["S", "4a", 0.3185, 0.3591, 0.2557], ["S", "4a", 0.3895, 0.1852, 0.6127], ["S", "4a", 0.4398, 0.2917, 0.9379]], "relaxed_in": "r²SCAN", "starting_structure": "a calculated one from the Materials Project"}, "ground_state": {"method": "r²SCAN", "program": "dft", "energy_above_hull_meV_per_atom": 4, "magnetic_order": "none"}, "notes_on_the_results": {"notes": ["The k-mesh may be coarse for the vibrations. It wasn't refined further, since a small error in their forces would change the static permittivity by under 4%.", "The least direct gap is only 1.23 eV in r²SCAN, whose gaps are usually too narrow, so the electronic permittivity and the figures that follow from it may be too large. In our tests r²SCAN's ε∞ was 7% above measurement in GaAs, but 29% in Cu₂O, whose band edge has d states.", "Of the 3.40 that the ions add to the mean permittivity, 0.31 comes from the vibration at 235 cm⁻¹ (kinetic energy 82% S and 10% Ge). The lowest vibration that adds 0.1 or more is at 52 cm⁻¹ (83% Ag), and adds 0.10. The polar vibrations' mean frequency, weighted by what each adds and taken over inverse squares, is 98 cm⁻¹. That leaves out those under 30 cm⁻¹, which together add only 0.09.", "The lowest optical vibration's kinetic energy is 83% Ag, and the highest one's 67% S and 33% Ge."], "on_the_method": {"known_error": "In our tests against measurements, in r²SCAN, electronic permittivities over 5, in transition metals' compounds, were typically 16% too high (12 crystals), and static ones under 20 in those compounds were 13% off (10, mostly measured at room temperature)."}}, "run_times": {"this_property": ["r²SCAN DFPT Γ-point phonons, permittivity and Born charges with their ground state (28 atoms, 45 k-points, 144-point k-mesh for the density and further k-points of its own for the field's response): 17 min on 16 vCPUs (AMD EPYC)."]}}